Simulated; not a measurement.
{"title": "HF breaking the last Ge–Si back bond of (*Si)GeH₂Cl, with H₂O as the proton's relay, on Si(111), with one H on each top Si atom", "sort": "cleavage of the last back bond", "process": "chemical etching, by neutral molecules or atoms in a vacuum, with no ions, light or solvent", "equation": "(*Si)GeH₂Cl + HF(g) + H₂O(g) → *SiH + GeH₂ClF(g) + H₂O(g)", "notation": "A star marks an atom that is bound to the rest of the solid, a dot a dangling bond, and (g) one molecule or atom in the gas.", "surface": "Si(111), with one H on each top Si atom. In place of one H, a further Ge atom with H, H and Cl was bound to the surface.", "molecules": ["HF, hydrogen fluoride", "H₂O, water"], "series": [{"series": "A molecule breaks one of a surface atom's bonds (the etchant: HF; the surface: Si(111), with one H on each top Si atom; the site: 1; the bond: to *Si (a back bond); the atom's end groups: H₂Cl; the atom's bonds to the solid: 1; the added atom: Ge)", "what_changes": "the proton's relay", "here": "H₂O"}, {"series": "A molecule breaks one of a surface atom's bonds (the etchant: HF; the proton's relay: H₂O; the surface: Si(111), with one H on each top Si atom; the site: 1; the bond: to *Si (a back bond); the atom's bonds to the solid: 1; the added atom: Ge)", "what_changes": "the atom's end groups", "here": "H₂Cl"}], "method": {"slab": "The slab was cut from the bulk crystal, with 3 bilayers and an H-capped back. The lowest bilayer and its H are held. For this record DFT relaxed all but the 27 held atoms of the slab's 75 (GeSi₅₄H₁₉Cl), in a periodic cell of 11.53 by 11.53 Å at 120° (1.15 nm²) that is 27.5 Å high.", "dft": "Plane-wave PAW DFT in our DFT code, with a cutoff of 570 eV (around which the plane waves fade out), a 2×2 mesh of k-points shifted from Γ by 0.5 and 0.5 of a step, Gaussian smearing of 0.01 eV and a dipole correction. Each gas is one molecule in a box, at the same cutoff. Structures were converged on r²SCAN+rVV10's own forces, to 0.03 eV/Å unless a doubt says otherwise, by our optimiser, in which a learned potential only chooses the next point. Each energy is then a single point with a search for lower electronic states, magnetic ones included. The values in HSE06-D3(BJ), rev-vdW-DF2, RPBE and ωB97M-V are such single points on r²SCAN+rVV10's structures, and not those methods' own minima or saddles. RPBE has no dispersion term, so can put a state that dispersion binds, as it does a large adsorbed molecule, far too high. VASP 6.6.1 repeated r²SCAN+rVV10's single points, with its own PAW datasets and a cutoff of 600 eV.", "search": "Paths were searched with the potential PET-MAD (PET-MAD-S 1.6, learned from r²SCAN without spin), with D3(BJ) added. From 1 choice of reacting atoms it relaxed 179 poses with the bonds half made, tried to climb from 26 of them to saddles, and drove the bonds from 16 other starts, and found 33 paths, repeats included. 7 of the lowest paths were then tried in DFT. The record gives one that runs downhill from the gas if there is one, and otherwise the lowest, preferring those without side reactions. Each saddle has a negative curvature in DFT, and was followed down on both sides. A lower path, or another reaction altogether, may exist. Any barrier between the gas and the path's start wasn't searched for in DFT. Beside those counts, a second search from 40 new starts, with another learned potential, offered DFT two further paths. The path that is given came from it. The lowest product was also sought by a second search, from new starts.", "clusters": "A value “on a cluster” is the slab's in ωB97M-V, plus the named method's less ωB97M-V's on H14ClFGeOSi4, which is cut from each structure around the reacting atoms, with H on its 9 cut bonds. A gas is its own cluster. Those runs are our DFT code's, all-electron and scalar-relativistic, with the functionals in x2c-TZVPPall with added diffuse functions, and with no counterpoise correction. CCSD(T) is on restricted Hartree–Fock orbitals, with a frozen core and frozen natural orbitals, in x2c-TZVPPall, and MP2 adds the step to x2c-QZVPPall with diffuse functions, without extrapolating. Whatever the cluster leaves out, such as most of a molecule's binding by dispersion, stays the hybrid's. As a test of the cut, the change from r²SCAN+rVV10 to ωB97M-V in the barrier differs by 0.05 eV between cluster and slab, or 3% of that value.", "zero_point_terms": "They are harmonic, from the vibrations of 13 atoms at and around the reacting bonds, with all the others held.", "warnings": "The optimiser's points go through the program's interface for dynamics, which can warn of a trajectory's energy whenever the search jumps to an unrelated structure. A real change of electronic state at a given structure shows against its single point, and is then listed as a doubt."}, "known_errors": ["Where 17 saddles from the same search were set against experiments, mostly for small molecules on silicon and metals, r²SCAN+rVV10's energy from the gas was off by 0.38 eV on average (70% of their mean size), and too low in 16. Against seven measured activation energies of eliminations from silanes, halodisilanes and germanes in the gas, r²SCAN+rVV10 with zero-point terms was off by 0.18 eV on average (8%), and missed our mark on the changes between like reactions (0.28 eV off, or about 100% of their mean size). On those molecules ωB97M-V (7%) and CCSD(T) (5%) met our marks. The highest step of one atom's removal didn't predict the measured activation energies of eight whole etches of Si and SiO₂, and missed our mark. Three of those, all by halogens or their atoms, had a stage for which no path to a stable product was found, and the other five were off by 0.8 eV on average (about 80%).", "In a random 44 steps with a whole barrier, a harder search from another seed moved that by a mean 0.04 eV (3%), and lowered no highest saddle by over 0.05 eV, but in two it found only a barrier 0.3 or 0.5 eV (5 or 48%) higher. Of eight with a partial or stray path, it lowered one by 1.05 eV (75% of those barriers' mean). Of 11 with no barrier, it gave a saddle in one. ", "Energies are electronic ones, extrapolated to no smearing, with no zero-point, thermal or entropy terms and no spin–orbit coupling. They hold for this slab and coverage, and the slab's size wasn't varied for this case."], "reacting_bonds": {"mechanism_searched": "The reacting Ge atom gains F, and the Si atom from which it parts gains H. The proton goes by way of H₂O, which takes it and gives up one of its own.", "site_and_mechanism": "by a relay", "bonds_to_form": ["Ge72–F76", "O78–H77", "Si46–H79"], "bonds_to_break": ["F76–H77", "O78–H79", "Ge72–Si46"]}, "outcome": "One saddle was found on the path.", "values": [{"quantity": "barrier", "definition": "The energy of the saddle less that of the path's start.", "eV": {"r²SCAN+rVV10": 1.84, "CCSD(T) on a cluster": 2.13, "HSE06-D3(BJ)": 1.89, "rev-vdW-DF2": 1.83, "RPBE": 1.94, "ωB97M-V": 1.99, "r²SCAN+rVV10 in VASP": 1.86}, "agreement": "The slab's 4 methods with dispersion span 0.16 eV, or 9% of r²SCAN+rVV10's value.", "zero_point_term_to_add_eV": {"r²SCAN+rVV10": 0.0}}, {"quantity": "saddle's energy from the gas", "definition": "The energy of the saddle less that of the reactants apart. It's negative where the saddle lies below the gas's level.", "eV": {"r²SCAN+rVV10": 1.02, "CCSD(T) on a cluster": 1.42, "HSE06-D3(BJ)": 1.14, "rev-vdW-DF2": 1.07, "RPBE": 1.59, "ωB97M-V": 1.24, "r²SCAN+rVV10 in VASP": 1.03}, "agreement": "The slab's 4 methods with dispersion agree on the sign, and span 0.22 eV, or 22% of r²SCAN+rVV10's value. RPBE, without dispersion, has the same sign as r²SCAN+rVV10.", "zero_point_term_to_add_eV": {"r²SCAN+rVV10": 0.16}}, {"quantity": "reverse barrier", "definition": "The energy of the saddle less that of the path's end.", "eV": {"r²SCAN+rVV10": 1.6, "CCSD(T) on a cluster": 1.91, "HSE06-D3(BJ)": 1.5, "rev-vdW-DF2": 1.54, "RPBE": 1.8, "ωB97M-V": 1.81, "r²SCAN+rVV10 in VASP": 1.58}, "agreement": "The slab's 4 methods with dispersion span 0.31 eV, or 19% of r²SCAN+rVV10's value.", "zero_point_term_to_add_eV": {"r²SCAN+rVV10": 0.08}}, {"quantity": "adsorption energy", "definition": "The energy of the path's start less that of the reactants apart. It's negative where the gas binds, before it reacts. Only places near the reacting sites were searched.", "eV": {"r²SCAN+rVV10": -0.82, "CCSD(T) on a cluster": -0.71, "HSE06-D3(BJ)": -0.75, "rev-vdW-DF2": -0.76, "RPBE": -0.35, "ωB97M-V": -0.74, "r²SCAN+rVV10 in VASP": -0.83}, "agreement": "The slab's 4 methods with dispersion agree on the sign, and span 0.08 eV, or 10% of r²SCAN+rVV10's value. RPBE, without dispersion, has the same sign as r²SCAN+rVV10.", "zero_point_term_to_add_eV": {"r²SCAN+rVV10": 0.16}}, {"quantity": "reaction energy", "definition": "The energy of the products apart less that of the reactants apart. It's negative where the step releases energy. The surface after was relaxed from this path's end, and may not be in its lowest form.", "eV": {"r²SCAN+rVV10": -0.09, "CCSD(T) on a cluster": 0.04, "HSE06-D3(BJ)": 0.23, "rev-vdW-DF2": -0.01, "RPBE": -0.35, "ωB97M-V": -0.02, "r²SCAN+rVV10 in VASP": -0.05}, "agreement": "The slab's 4 methods with dispersion disagree on the sign, and span 0.32 eV. RPBE, without dispersion, has the same sign as r²SCAN+rVV10. CCSD(T) on a cluster has the opposite sign to r²SCAN+rVV10.", "zero_point_term_to_add_eV": {"r²SCAN+rVV10": 0.01}}, {"quantity": "reaction energy before anything leaves", "definition": "The energy of the path's end less that of the reactants apart.", "eV": {"r²SCAN+rVV10": -0.58, "CCSD(T) on a cluster": -0.49, "HSE06-D3(BJ)": -0.36, "rev-vdW-DF2": -0.47, "RPBE": -0.21, "ωB97M-V": -0.57, "r²SCAN+rVV10 in VASP": -0.56}, "agreement": "The slab's 4 methods with dispersion agree on the sign, and span 0.22 eV, or 38% of r²SCAN+rVV10's value. RPBE, without dispersion, has the same sign as r²SCAN+rVV10.", "zero_point_term_to_add_eV": {"r²SCAN+rVV10": 0.08}}, {"quantity": "desorption energy of what leaves", "definition": "The energy of the products apart less that of the path's end. It includes the surface's relaxation afterwards, and no barrier to it was searched for.", "eV": {"r²SCAN+rVV10": 0.49, "CCSD(T) on a cluster": 0.53, "HSE06-D3(BJ)": 0.59, "rev-vdW-DF2": 0.47, "RPBE": -0.14, "ωB97M-V": 0.55, "r²SCAN+rVV10 in VASP": 0.51}, "agreement": "The slab's 4 methods with dispersion agree on the sign, and span 0.12 eV, or 24% of r²SCAN+rVV10's value. RPBE, without dispersion, has the opposite sign to r²SCAN+rVV10.", "zero_point_term_to_add_eV": {"r²SCAN+rVV10": -0.08}}], "rate_constants": {"about": "log₁₀ of rates in s⁻¹ over one saddle at one site, by harmonic transition-state theory. Each takes its method's energies, and r²SCAN+rVV10's quantum vibrations of the atoms that the zero-point terms cover, with those under 50 cm⁻¹ raised to that. The spread is that of the methods with dispersion. It isn't the whole error, since tunnelling, other paths, anharmonic motion and the other atoms' entropy are left out. None is given where a barrier is too low for the theory, or from a molecule that the method binds by under 3kT. They haven't been checked against measurements, and aren't rates of growth or etching.", "tables": [{"of": "From the path's start over the saddle. The molecule can desorb instead, so this doesn't rank gases by how readily they react.", "rates": [{"celsius": 25, "log10_per_second": {"r²SCAN+rVV10": -19.9, "CCSD(T) on a cluster": -24.8, "HSE06-D3(BJ)": -20.7, "rev-vdW-DF2": -19.7, "RPBE": -21.6, "ωB97M-V": -22.4}, "spread_in_decades": 5.1}, {"celsius": 250, "log10_per_second": {"r²SCAN+rVV10": -6.7, "CCSD(T) on a cluster": -9.5, "HSE06-D3(BJ)": -7.2, "rev-vdW-DF2": -6.6, "RPBE": -7.7, "ωB97M-V": -8.1}, "spread_in_decades": 2.9}, {"celsius": 600, "log10_per_second": {"r²SCAN+rVV10": 0.2, "CCSD(T) on a cluster": -1.5, "HSE06-D3(BJ)": -0.1, "rev-vdW-DF2": 0.3, "RPBE": null, "ωB97M-V": -0.6}, "spread_in_decades": 1.8}]}, {"of": "Backwards from the path's end over the saddle. The molecule can desorb instead, so this doesn't rank gases by how readily they react.", "rates": [{"celsius": 25, "log10_per_second": {"r²SCAN+rVV10": -17.3, "CCSD(T) on a cluster": -22.6, "HSE06-D3(BJ)": -15.6, "rev-vdW-DF2": -16.3, "RPBE": null, "ωB97M-V": -20.9}, "spread_in_decades": 7.0}, {"celsius": 250, "log10_per_second": {"r²SCAN+rVV10": -5.4, "CCSD(T) on a cluster": -8.4, "HSE06-D3(BJ)": -4.5, "rev-vdW-DF2": -4.8, "RPBE": null, "ωB97M-V": -7.5}, "spread_in_decades": 3.9}, {"celsius": 600, "log10_per_second": {"r²SCAN+rVV10": 0.8, "CCSD(T) on a cluster": -1.0, "HSE06-D3(BJ)": 1.4, "rev-vdW-DF2": 1.1, "RPBE": null, "ωB97M-V": -0.4}, "spread_in_decades": 2.4}]}]}, "notes": ["A separate search over sites and conformers found no product of this equation alone that lies more than 0.05 eV below this path's."], "states": {"about": "All of these are r²SCAN+rVV10's, unless a key names another method. An atom's number is its place in the cell, and a bonded neighbour is any atom within about 1.3 times the sum of the covalent radii, which at a saddle can be a mere contact. Energies count from the surface before the step, with any arriving gas far away. An imaginary wavenumber is from DFT's curvature along a direction that the optimiser's model gave, so its size is a lower limit. Stiff vibrations are the harmonic ones above 1300 cm⁻¹, of the atoms around the reacting bonds alone. Bader's charges are left out where their basins were doubtful, and on a slab with covalent bonds between like atoms, where their signs can mislead. Löwdin's are on another scale, and are too positive by the electrons that their orbitals miss, as their mean shows. A slab's gap and edges are those of the whole thin slab at its k-points, surface states and underside included, so they aren't the material's own. Those points omit Γ, so they can overstate even the slab's gap, and serve only to compare states. Where a molecule has no bound empty level, its LUMO is a state of its box. The dipole is the whole cell's, and is positive where its positive end is on top.", "in_order": [{"state": "the surface before the step", "is": "a minimum", "lengths_Å": {"Ge72–Si46": 2.38}, "stiff_vibrations_per_cm": [2115, 2130], "bonded_neighbours_Å": {"Si46": "Si43 2.35, Si45 2.35, Si37 2.35, Ge72 2.38", "Ge72": "H73 1.53, H74 1.53, Cl75 2.18, Si46 2.38"}, "loewdin_charges_e": {"Si46": 0.04, "Ge72": 0.48, "mean of all atoms": 0.04}, "gap_eV": {"r²SCAN+rVV10": 1.42, "HSE06-D3(BJ)": 1.85}, "band_edges_from_the_vacuum_eV": {"r²SCAN+rVV10": {"highest_filled": -5.33, "lowest_empty": -3.91}, "HSE06-D3(BJ)": {"highest_filled": -5.58, "lowest_empty": -3.73}}, "dipole_e_Å": -0.18}, {"state": "the first arriving gas", "is": "a molecule of HF", "lengths_Å": {"F76–H77": 0.92}, "stiff_vibrations_per_cm": [4095], "bonded_neighbours_Å": {"F76": "H77 0.92", "H77": "F76 0.92"}, "loewdin_charges_e": {"F76": -0.46, "H77": 0.53, "mean of all atoms": 0.04}, "homo_lumo_gap_eV": {"r²SCAN+rVV10": 9.73, "HSE06-D3(BJ)": 10.74}}, {"state": "the second arriving gas", "is": "a molecule of H₂O", "lengths_Å": {"O78–H79": 0.96}, "stiff_vibrations_per_cm": [1643, 3811, 3912], "bonded_neighbours_Å": {"O78": "H79 0.96, H80 0.96", "H79": "O78 0.96"}, "loewdin_charges_e": {"O78": -0.73, "H79": 0.43, "mean of all atoms": 0.04}, "homo_lumo_gap_eV": {"r²SCAN+rVV10": 7.22, "HSE06-D3(BJ)": 7.97}}, {"state": "the path's start", "is": "a minimum", "energy_eV": -0.82, "lengths_Å": {"Ge72–F76": 4.43, "O78–H77": 1.57, "Si46–H79": 6.05, "F76–H77": 0.96, "O78–H79": 0.96, "Ge72–Si46": 2.38}, "stiff_vibrations_per_cm": [1649, 2115, 2134, 3237, 3614, 3857], "bonded_neighbours_Å": {"Si46": "Si37 2.35, Si45 2.35, Si43 2.35, Ge72 2.38", "Ge72": "H73 1.53, H74 1.53, Cl75 2.21, Si46 2.38", "F76": "H77 0.96", "H77": "F76 0.96", "O78": "H79 0.96, H80 0.97", "H79": "O78 0.96"}, "loewdin_charges_e": {"Si46": 0.04, "Ge72": 0.47, "F76": -0.51, "H77": 0.46, "O78": -0.67, "H79": 0.44, "mean of all atoms": 0.04}, "gap_eV": {"r²SCAN+rVV10": 1.42, "HSE06-D3(BJ)": 1.85}, "dipole_e_Å": -0.04}, {"state": "the saddle", "is": "a saddle", "energy_eV": 1.02, "lengths_Å": {"Ge72–F76": 1.82, "O78–H77": 1.05, "Si46–H79": 2.82, "F76–H77": 1.38, "O78–H79": 0.99, "Ge72–Si46": 3.31}, "angles_deg": {"H77–F76–Ge72": 126, "Si46–Ge72–F76": 86, "F76–H77–O78": 174, "H79–O78–H77": 105, "O78–H79–Si46": 118, "Ge72–Si46–H79": 79}, "imaginary_wavenumber_per_cm": 223, "stiff_vibrations_per_cm": [1638, 1676, 2209, 2267, 2416, 3028, 3398], "bonded_neighbours_Å": {"Si46": "Si37 2.36, Si43 2.36, Si45 2.37", "Ge72": "H73 1.50, H74 1.50, F76 1.82, Cl75 2.16", "F76": "Ge72 1.82", "H77": "O78 1.05", "O78": "H79 0.99, H80 1.00, H77 1.05", "H79": "O78 0.99"}, "loewdin_charges_e": {"Si46": -0.33, "Ge72": 0.95, "F76": -0.47, "H77": 0.44, "O78": -0.49, "H79": 0.43, "mean of all atoms": 0.04}, "gap_eV": {"r²SCAN+rVV10": 1.41, "HSE06-D3(BJ)": 1.83}, "dipole_e_Å": 0.11}, {"state": "the path's end", "is": "a minimum", "energy_eV": -0.58, "lengths_Å": {"Ge72–F76": 1.75, "O78–H77": 0.97, "Si46–H79": 1.49, "F76–H77": 1.92, "O78–H79": 2.6, "Ge72–Si46": 3.99}, "stiff_vibrations_per_cm": [1651, 2173, 2186, 2219, 3728, 3870], "bonded_neighbours_Å": {"Si46": "H79 1.49, Si37 2.34, Si45 2.35, Si43 2.35", "Ge72": "H73 1.51, H74 1.51, F76 1.75, Cl75 2.13", "F76": "Ge72 1.75", "H77": "O78 0.97", "O78": "H80 0.96, H77 0.97", "H79": "Si46 1.49"}, "loewdin_charges_e": {"Si46": 0.17, "Ge72": 1.04, "F76": -0.49, "H77": 0.41, "O78": -0.74, "H79": -0.07, "mean of all atoms": 0.04}, "gap_eV": {"r²SCAN+rVV10": 1.42, "HSE06-D3(BJ)": 1.85}, "dipole_e_Å": -0.15}, {"state": "the surface after the step", "is": "a minimum", "lengths_Å": {"Si46–H79": 1.5}, "stiff_vibrations_per_cm": [2145], "bonded_neighbours_Å": {"Si46": "H79 1.50, Si37 2.35, Si45 2.35, Si43 2.35", "H79": "Si46 1.50"}, "loewdin_charges_e": {"Si46": 0.15, "H79": -0.05, "mean of all atoms": 0.04}, "gap_eV": {"r²SCAN+rVV10": 1.42, "HSE06-D3(BJ)": 1.85}, "band_edges_from_the_vacuum_eV": {"r²SCAN+rVV10": {"highest_filled": -5.04, "lowest_empty": -3.62}, "HSE06-D3(BJ)": {"highest_filled": -5.27, "lowest_empty": -3.43}}, "dipole_e_Å": 0.0}, {"state": "the first leaving gas", "is": "a molecule of GeH₂ClF", "lengths_Å": {"Ge72–F76": 1.73}, "stiff_vibrations_per_cm": [2184, 2205], "bonded_neighbours_Å": {"Ge72": "H73 1.52, H74 1.52, F76 1.73, Cl75 2.13", "F76": "Ge72 1.73"}, "loewdin_charges_e": {"Ge72": 1.1, "F76": -0.49, "mean of all atoms": 0.05}, "homo_lumo_gap_eV": {"r²SCAN+rVV10": 7.01, "HSE06-D3(BJ)": 7.77}}, {"state": "the second leaving gas", "is": "a molecule of H₂O", "lengths_Å": {"O78–H77": 0.96}, "stiff_vibrations_per_cm": [1642, 3811, 3911], "bonded_neighbours_Å": {"H77": "O78 0.96", "O78": "H77 0.96, H80 0.96"}, "loewdin_charges_e": {"H77": 0.43, "O78": -0.73, "mean of all atoms": 0.04}, "homo_lumo_gap_eV": {"r²SCAN+rVV10": 7.22, "HSE06-D3(BJ)": 7.97}}]}, "structures": {"about": "Positions in Å of the reacting groups and the atoms that hold them, with the vacuum along +z. The minima and saddles are r²SCAN+rVV10's. The slab is periodic in its plane, so two bonded atoms may be printed a cell apart.", "the path's start": "Si37 5.79 5.55 13.79; Si43 1.91 5.56 13.80; Si45 3.84 2.21 13.75; Si46 3.85 4.43 14.50; Ge72 4.00 4.19 16.87; H73 3.18 3.03 17.44; H74 5.42 4.14 17.41; Cl75 3.14 5.95 17.88; F76 7.71 6.59 17.17; H77 7.04 6.84 17.81; O78 5.92 7.26 18.83; H79 5.78 8.21 18.82; H80 5.06 6.87 18.59", "the saddle": "Si37 5.70 5.49 13.77; Si43 2.00 5.49 13.78; Si45 3.85 2.31 13.81; Si46 3.86 4.46 14.82; Ge72 2.81 3.07 17.63; H73 1.64 3.40 16.75; H74 4.10 2.39 17.26; Cl75 2.04 2.08 19.38; F76 3.24 4.65 18.42; H77 3.46 5.85 17.76; O78 3.72 6.76 17.32; H79 4.41 6.53 16.65; H80 2.95 7.12 16.79", "the path's end": "Si37 5.77 5.55 13.77; Si43 1.92 5.55 13.79; Si45 3.85 2.22 13.77; Si46 3.86 4.44 14.52; Ge72 2.85 2.80 18.02; H73 1.74 3.45 17.22; H74 3.99 2.08 17.32; Cl75 1.99 1.49 19.48; F76 3.59 4.08 18.95; H77 3.82 5.81 18.15; O78 3.83 6.54 17.51; H79 3.90 4.42 16.01; H80 3.86 7.34 18.05"}, "run_times": ["relaxations with the learned potential PET-MAD and D3(BJ) (75 atoms): 53 s on 8 vCPUs (AMD EPYC).", "r²SCAN+rVV10 relaxation in our DFT code, with the learned potential PET-MAD choosing the steps, 11 runs (72 to 80 atoms): 27 to 142 s each on 16 vCPUs (AMD EPYC, AMD EPYC 9755, Intel Xeon).", "r²SCAN+rVV10 single point in our DFT code, with a search for lower electronic states, 14 runs (72 to 80 atoms): 41 to 204 s each on 16 vCPUs (AMD EPYC, Intel Xeon, Intel Xeon 6975P-C).", "search for the step's paths with the learned potential PET-MAD and D3(BJ) (80 atoms): 2,533 s on 16 vCPUs (Intel Xeon).", "starts for a second search with the learned potential PET-MAD and D3(BJ) (80 atoms): 168 s on 8 vCPUs (AMD EPYC).", "searches for saddles and their ends with a learned potential, and not DFT (80 atoms): 171 s on one shared H100.", "single points on a second search's paths with the learned potential PET-MAD and D3(BJ) (80 atoms): 66 s on 4 vCPUs (Intel Xeon).", "r²SCAN+rVV10 relaxation of a molecule in our DFT code, with the learned potential PET-MAD choosing the steps, 5 runs (2 to 5 atoms): 11 to 69 s each on 8 vCPUs (AMD EPYC, Intel Xeon).", "r²SCAN+rVV10 single point of a molecule in our DFT code, with a search for lower electronic states, 5 runs (2 to 5 atoms): 12 to 77 s each on 8 vCPUs (AMD EPYC, Intel Xeon).", "r²SCAN+rVV10 search for saddles and their ends in our DFT code, with the learned potential PET-MAD choosing the steps (80 atoms): 1,042 s on 16 vCPUs (AMD EPYC).", "search for the lowest product with the learned potential PET-MAD and D3(BJ), 2 runs (77 to 80 atoms): 92 to 102 s each on 16 vCPUs (AMD EPYC).", "first guesses at the step's saddles with the learned potential PET-MAD and D3(BJ) (77 atoms): 254 s on 16 vCPUs (AMD EPYC).", "relaxations with a learned potential, and not DFT (72 atoms): 18 s on one shared H100.", "checks of the proposed structures with the learned potential PET-MAD and D3(BJ) (77 atoms): 20 s on 8 vCPUs (AMD EPYC).", "rev-vdW-DF2 single point of a molecule in our DFT code, with a search for lower electronic states, 4 runs (2 to 5 atoms): 9 to 34 s each on 8 vCPUs (AMD EPYC, Intel Xeon).", "RPBE single point of a molecule in our DFT code, with a search for lower electronic states, 4 runs (2 to 5 atoms): 6 to 31 s each on 8 vCPUs (AMD EPYC, Intel Xeon).", "HSE06-D3(BJ) single point of a molecule in our DFT code, with a search for lower electronic states, 4 runs (2 to 5 atoms): 12 to 69 s each on 8 vCPUs (AMD EPYC, Intel Xeon).", "ωB97M-V single point of a molecule in our DFT code, with a search for lower electronic states, 4 runs (2 to 5 atoms): 30 to 117 s each on 8 vCPUs (AMD EPYC, Intel Xeon).", "rev-vdW-DF2 single point in our DFT code, with a search for lower electronic states (75 atoms): 48 s on 16 vCPUs (AMD EPYC).", "RPBE single point in our DFT code, with a search for lower electronic states (75 atoms): 58 s on 16 vCPUs (Intel Xeon).", "HSE06-D3(BJ) single point in our DFT code, with a search for lower electronic states (75 atoms): 309 s on 16 vCPUs (AMD EPYC).", "ωB97M-V single point in our DFT code, with a search for lower electronic states (75 atoms): 1,210 s on 16 vCPUs (AMD EPYC).", "rev-vdW-DF2 single points on 4 structures in our DFT code, with a search for lower electronic states (80 atoms): 191 s on 16 vCPUs (AMD EPYC).", "RPBE single points on 4 structures in our DFT code, with a search for lower electronic states (80 atoms): 414 s on 16 vCPUs (Intel Xeon).", "HSE06-D3(BJ) single points on 4 structures in our DFT code, with a search for lower electronic states (80 atoms): 1,585 s on 16 vCPUs (Intel Xeon).", "ωB97M-V single points on 4 structures in our DFT code, with a search for lower electronic states (80 atoms): 6,426 s on 16 vCPUs (Intel Xeon).", "r²SCAN+rVV10 force constants by finite differences in our DFT code, 5 runs (72 to 80 atoms): 384 to 1,870 s each on 16 vCPUs (AMD EPYC, Intel Xeon).", "r²SCAN+rVV10 force constants by finite differences in our DFT code, 4 runs (2 to 5 atoms): 25 to 222 s each on 8 vCPUs (AMD EPYC, Intel Xeon).", "single points of a molecule or a capped cluster in HSE06-D3(BJ), ωB97M-V, r²SCAN+rVV10, in a triple-zeta basis, in our DFT code, 9 runs (2 to 22 atoms): 3 to 24 s each on 8 vCPUs (AMD EPYC, Intel Xeon).", "CCSD(T) of a molecule or a capped cluster in a triple-zeta basis, with MP2 in a quadruple-zeta one, in our DFT code, 4 runs (17 to 22 atoms): 134 to 200 s each on 16 vCPUs (AMD EPYC, AMD EPYC 9755, Intel Xeon).", "CCSD(T) of a molecule or a capped cluster in a triple-zeta basis, with MP2 in a quadruple-zeta one, in our DFT code, 5 runs (2 to 14 atoms): 4 to 62 s each on 8 vCPUs (AMD EPYC, Intel Xeon)."]}